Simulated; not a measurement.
{"formula": "C4H12CuN2O4", "space_group": "P2_1/c", "property": "band gap", "method": {"name": "HSE06, without phonons or spin–orbit coupling", "program": "dft", "known_error": "In our tests on nine magnetic oxides of copper, HSE06's gap was always wider than the measured one, by 1.4 eV on average."}, "notes": ["The least direct gap is taken within one spin.", "Excitations within a partly filled d shell can absorb light far below this gap.", "Coordinates of k are in the reciprocal axes of the conventional cell.", "The remaining notes are on the crystal's structure and ground state.", "r²SCAN binds monovalent Cu in oxides too weakly against divalent Cu and the metal, by about 0.1 eV for each Cu atom in our test against measurement. So it makes Cu₂O unstable against CuO and Cu, though the real one is stable.", "r²SCAN+rVV10 can choose the wrong magnetic order, or give one to a crystal that really has none."], "caution": "The crystal's structure or ground state is in some doubt; see the notes after the results.", "structure": {"cell": {"a": 5.342, "b": 10.172, "c": 7.052, "beta": 105.26}, "sites": [["N", "4e", 0.1027, 0.0137, 0.7536], ["H", "4e", 0.0093, 0.088, 0.6644], ["H", "4e", 0.0695, 0.5724, 0.1763], ["H", "4e", 0.298, 0.0324, 0.7861], ["H", "4e", 0.2901, 0.2426, 0.3718], ["H", "4e", 0.4323, 0.1711, 0.1987], ["H", "4e", 0.4989, 0.6049, 0.0612], ["Cu", "2a", 0, 0, 0], ["C", "4e", 0.3014, 0.7148, 0.5847], ["C", "4e", 0.466, 0.1958, 0.3542], ["O", "4e", 0.082, 0.7392, 1.0044], ["O", "4e", 0.3392, 0.5919, 0.6199]], "relaxed_in": "r²SCAN+rVV10", "starting_structure": "a measured one from the Crystallography Open Database"}, "values": {"band_gap_eV": 3.92, "gap_type": "between opposite spins", "valence_top_at": "zone-boundary point k = (0, 0.5, 0.5)", "conduction_bottom_at": "zone-boundary point k = (0.5, 0.5, 0)", "least_direct_gap_eV": 4.73, "least_direct_gap_at": "Γ", "sizes_of_the_largest_moments_within_atomic_spheres_μB": {"Cu": 0.71}}, "ground_state": {"method": "r²SCAN+rVV10", "program": "dft", "energy_above_hull_meV_per_atom": 79, "band_gap_eV": 1.66, "magnetic_order": "ferromagnetic", "kind_of_order_is_decided_in_this_method": false}, "notes_on_the_results": {"notes": ["The valence top is in the majority spin, and the conduction bottom in the other.", "The remaining notes are on the crystal's structure and ground state.", "Its volume ends 8% smaller and its cell's c ends 6% shorter than in the measured structure from which it began. The calculation leaves out thermal and zero-point expansion.", "The magnetic order is undecided, since the lowest states are too close to rank with confidence.", "The gap depends on the order: in r²SCAN+rVV10 and on the same k-points, another state, with opposed spins and no net moment, has a gap that is 0.16 eV wider."]}, "run_times": {"this_property": ["HSE06 single point with band energies (46 atoms, 24 k-points, bands at 5 k-points, spin-polarised): 51 s on 16 vCPUs (AMD EPYC)."]}}